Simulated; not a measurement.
{"formula": "Th(SeO3)2", "space_group": "P2_1/c", "property": "Bader charges", "method": {"name": "r²SCAN, with Bader's analysis of the density", "program": "our DFT code", "known_error": "In our tests on over 100 crystals, our DFT code's and VASP's mean charges of an element differed by 0.01 e in the median, and by about 0.3 e at most, in perchlorates, where our DFT code's match a calculation with all the electrons."}, "notes": ["A Bader charge is not an oxidation state: in a salt it's usually smaller, and in an alloy it also counts how the atoms share the space.", "Our own script averages the atoms' charges, and gives any maximum of the density on a bond between two like atoms of a non-metal or metalloid to those atoms.", "The values leave out spin–orbit coupling.", "The remaining notes are on the crystal's structure and ground state.", "The gap in r²SCAN is typically 20 to 30% too narrow, by our tests."], "structure": {"cell": {"a": 7.206, "b": 10.872, "c": 8.734, "beta": 125.11}, "sites": [["Th", "4e", 0.245, 0.0983, 0.4843], ["Se", "4e", 0.1946, 0.7145, 0.9321], ["Se", "4e", 0.2884, 0.0673, 0.0663], ["O", "4e", 0.0122, 0.6022, 0.916], ["O", "4e", 0.06, 0.7425, 0.208], ["O", "4e", 0.1666, 0.0903, 0.1841], ["O", "4e", 0.3827, 0.6056, 0.9545], ["O", "4e", 0.4083, 0.2085, 0.0987], ["O", "4e", 0.4766, 0.0194, 0.7863]], "relaxed_in": "r²SCAN", "starting_structure": "a calculated one from the Materials Project"}, "values": {"mean_charges_e": {"Th": 2.91, "Se": 2.13, "O": -1.19}, "mean_basin_volumes_Å3": {"Th": 17.5, "Se": 15.6, "O": 15.2}}, "ground_state": {"method": "r²SCAN", "program": "our DFT code", "energy_above_hull_meV_per_atom": 0, "magnetic_order": "none"}, "run_times": {"this_property": ["Our DFT code, r²SCAN single point with Bader charges (36 atoms, 90 k-points): 39 s on 16 vCPUs (AMD EPYC)."]}}